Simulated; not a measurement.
{"formula": "CrVMoO7", "space_group": "P-1", "property": "a calculation that gave no result", "of": {"calculation": "a search for hops in a learned potential", "settings": {"ion": "O", "by": "vacancy"}}, "method": {"name": "a search for hops in a learned potential, for the crystal as relaxed in r²SCAN+U (U = 1 eV on Cr, 1 eV on V and 2.7 eV on Mo)", "program": "UPET 0.3.1, and the DFT code"}, "notes": ["The remaining notes are on the crystal's structure and ground state.", "In our tests on oxides, the gap in r²SCAN with a U missed measured ones by 0.5 eV on average, and was about as often too wide as too narrow.", "r²SCAN+U can choose the wrong magnetic order, or give one to a crystal that really has none."], "caution": "Some of these results are doubtful; see the notes after them.", "structure": {"cell": {"a": 5.522, "b": 6.608, "c": 7.867, "alpha": 83.85, "beta": 90.49, "gamma": 78.25}, "sites": [["Cr", "2i", 0.1732, 0.3124, 0.0951], ["V", "2i", 0.3112, 0.7604, 0.164], ["Mo", "2i", 0.2875, 0.7898, 0.6091], ["O", "2i", 0.0591, 0.6822, 0.7181], ["O", "2i", 0.108, 0.6234, 0.0745], ["O", "2i", 0.2062, 0.0123, 0.1119], ["O", "2i", 0.2092, 0.0539, 0.5972], ["O", "2i", 0.3366, 0.7034, 0.3926], ["O", "2i", 0.4105, 0.3093, 0.9149], ["O", "2i", 0.437, 0.2911, 0.2649]], "relaxed_in": "r²SCAN+U (U = 1 eV on Cr, 1 eV on V and 2.7 eV on Mo)", "starting_structure": "a measured one from the Crystallography Open Database"}, "ground_state": {"method": "r²SCAN+U", "program": "dft", "energy_above_hull_meV_per_atom": 5, "magnetic_order": "antiferromagnetic"}, "notes_on_the_results": {"notes": ["No barrier is given for O by vacancies, since the search in the learned potential failed to reach the saddle of a hop that may decide the barrier. So DFT had no sound path to calculate. The search ran in the learned potential PET-OMat, in a supercell of 80 atoms that repeats every 10.5 Å, with the crystal's lattice held. The vacancy and its saddles were then relaxed again in a cell of 320 atoms (15.7 Å), whose energies are given. The potential has no notion of charge. The vacancy is split, with one O between two empty sites, O4 and O4, that lie 7.70 Å apart (that O has 1 Mo at 1.78 Å and 1 V at 2.21 Å, and 1 atom of Mo has moved 1.4 Å). It is 0.01 eV higher when split, with one O between two empty sites, O4 and O4, that lie 7.70 Å apart (that O has 1 Mo at 1.78 Å and 1 V at 2.23 Å, and 1 atom of Mo has moved 1.3 Å); 0.52 eV higher at O6 (1 atom of V has moved 1.2 Å); 0.85 eV higher at O3; and 0.87 eV higher when split, with one O between two empty sites, O4 and O4, that lie 3.00 Å apart (that O has 2 Mo at 1.79 to 2.06 Å). A plain vacancy at O2 or O4 or O7 isn't stable. Energies are counted from the vacancy's lowest form. The vacancy's lowest hops are one from O6 to O3, of 2.70 Å, with its saddle at 1.63 eV; one from O3 to the split form on O1/O4, in which 2 atoms move together, by 2.72 and 0.75 Å, at 1.74 eV in the smaller cell; one from the split form on O4/O4 to the split form on O1/O4, of 2.82 Å, at 2.27 eV; one from the split form on O4/O4 to O1, in which 2 atoms move together, by 2.82 and 1.06 Å, at 2.27 eV; one from the split form on O4/O4 to the split form on O1/O4, in which 3 atoms move together, by 2.82, 0.84 and 0.75 Å, at 2.27 eV. A saddle that is given only for the smaller cell couldn't be followed into the larger. Of 40 candidate hops, 16 were followed to a saddle. As the potential relaxes them, without DFT, the hops that it followed to a saddle cross the crystal along [1 −1 0] at 2.28 eV, which is at best an upper limit. That figure doesn't count as a value. Halfway along, and roughly relaxed by the potential in the smaller cell, 7 hops whose saddles weren't reached lie at 0.85 eV, 0.89 eV, 1.06 eV, 1.37 eV (though its saddle is probably over 1.57), 1.40 eV (though its saddle is probably over 1.57), 1.70 eV and 1.92 eV. The search broke down there, so that is no result. Every barrier, place, length and energy here, but the perfect crystal's, comes from structures that the learned potential relaxed and DFT didn't. Fixed settings of the search for hops, unless a run says otherwise: BFGS relaxes the defect's forms to 0.015 eV/Å or for 150 steps, whichever comes first. A band starts with 5 to 9 images between its ends, and has springs of 1 eV/Å² and the improved tangent. FIRE moves it to 0.3 eV/Å or for 25 steps, and then, with its top image climbing and looser limits for the others, to 0.04 eV/Å or for 80 steps. A band that passes a resting place is split there. A top image that hasn't settled is then moved on its own, by BFGS. A hop is given up if its ends relax to other places, if over 0.12 eV/Å is left on its top image, or if an atom jumps over 2.2 Å between images. In a larger cell BFGS relaxes each form and saddle to 0.01 eV/Å or for 110 steps, with a saddle kept from moving along its band. Any band still running 120 minutes into the search is stopped, and so is any relaxation at 180 minutes. Within one search, any second potential only recalculates the energies, with no atom moved, and its figures aren't given here.", "In hindsight, the atoms don't move in step in the hop whose moves are 2.82, 0.84 and 0.75 Å, though they're said to move together. At the top of its path, at least one of them has under a third of the fastest one's pace, for the length of its move."]}, "run_times": {"this_calculation": ["The learned potential PET-OMat, relaxations and nudged elastic bands for a vacancy's hops (79 atoms, at least 16 paths, minima and saddles relaxed again with 319 atoms): 57 min on 16 vCPUs (AMD EPYC)."]}}